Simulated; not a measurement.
{"material": "amorphous SiO₂/largely crystalline HfO₂ with an oxide layer of Ga", "family": "dipole layers between amorphous silica and largely crystalline hafnia", "design": {"dopant": "Ga", "codopant": null, "share": 50}, "added_cations_1e14_per_cm2": {"Ga": 7.26}, "method": "Learned potentials made this structure. NEP89 quenched the two films, and PET-MAD relaxed them, and then, with every mass set to 25 u, melted the middle of the stack at 5000 K, held it at 3200 K for 4.5 ps, cooled it to 1400 K in 9 ps and then to 100 K, and relaxed it. r²SCAN at 500 eV (PAW, Γ point, dipole correction) then relaxed it for up to 12 steps, towards 0.12 eV/Å. Atoms tagged 0 stayed where the potentials put them, and those tagged 2 moved as one body. The undoped stacks' and crystalline oxides' values were calculated beforehand in the DFT code, with the same PAW files. A threshold shift is the vacuum step of a blank, which is the same stack with a layer of HfO₂, less this stack's.", "check_against_measurements": "This method missed its check: for six elements, differences between mean shifts were 0.32 V off, where 0.25 was allowed and predicting no change gives 0.44. That supports a large change's direction, and not its size. The other quantities are unchecked. No measured shift was compared for Ga.", "limits": "There is no silicon channel, gate metal or fixed charge, and the layer was put at the interface by hand. The potentials have no explicit long-range electrostatics. PET-MAD's energies favour large dipoles more than r²SCAN's do, so it probably exaggerates differences between layers. The slab's free faces can set its gap. The melt's height is fixed by an assumed volume for each oxide, which the added thickness mostly repeats.", "note": "This is one small glass. Its step scatters from glass to glass by 0.6 to 1.2 V, depending on the layer, so only the mean of many is a prediction. A state's shares are as the DFT code divides it among the atoms, and another division would give other shares.", "zero_of_the_shifts": "The blank only adds HfO₂ to HfO₂, which should shift nothing, yet its vacuum step lies 0.26 ± 0.05 V from that of the stack with no layer, for an unknown cause. So the zero of these shifts is unsure by about that much, and those from the blank were mostly more negative than the measured ones.", "threshold_shift_of_all_cells_V": {"mean": 0.137, "standard_error": 0.067, "cells": 128, "mean_from_the_stack_with_no_layer": 0.402}, "r2SCAN": {"vacuum_step_hafnia_less_silica_eV": -2.488, "slab_gap_eV": 3.793, "highest_filled_state_shares": {"O": 0.96, "Si": 0.02, "Hf": 0.0, "Ga": 0.01}, "lowest_empty_state_shares": {"O": 0.4, "Si": 0.0, "Hf": 0.6, "Ga": 0.0}, "threshold_shift_V": 0.866, "largest_force_left_eV_per_angstrom": 0.082, "dopants": {"Ga": {"effective_coordination_number": 4.07, "oxygen_bond_angstrom": 1.863, "share_of_its_oxygens_on_Si": 0.43, "share_of_its_oxygens_on_Hf": 0.61}}, "Si_O_Si_bridges": 42, "oxygens_on_one_Si": 12, "O_O_bonds": 0}, "structure_from_the_learned_potentials": {"cell_angstrom": [10.5, 10.5, 28.0], "elements": "O Si O Si O O O Si Si Si Si O O O O O O O Si O O O O O O O O Si Si O O O Si Si Si Si O O O O O Si O Si Si O O Si O O O Si Si Si O O Si O O O O O O O O O O Si Si O O Si O O O O Hf O Hf O Hf O O O O O O O Hf O O O O Hf O Hf Hf Hf Hf Hf O O O O O O O O Hf Hf O O O O O O O O Hf Hf O O Hf O Hf O O Hf O Hf O Hf O O Hf O Hf O Hf Hf O Hf O O Ga Ga Ga Ga O O O O Ga O O Ga O O O Ga O Ga O O", "tags": "11100011011101111000110011011101001011001111000111100000000100000100000112211211111112122112122122112222121111211122211212222222211211212212112211111111111111111111", "positions_angstrom": [[8.769, 6.464, 12.146], [4.558, 5.146, 12.181], [6.008, 2.261, 9.699], [8.991, 2.382, 6.114], [5.299, 9.043, 7.014], [9.316, 6.219, 5.028], [1.822, 10.283, 10.06], [9.189, 2.25, 11.288], [4.609, 7.704, 7.596], [1.817, 6.423, 11.884], [4.974, 2.198, 10.978], [3.361, 1.858, 10.379], [9.418, 9.768, 7.376], [0.28, 2.114, 11.066], [6.929, 5.584, 9.357], [2.943, 3.524, 15.588], [4.354, 5.183, 9.227], [3.86, 3.095, 7.902], [1.38, 1.75, 6.473], [6.755, 5.609, 5.021], [2.172, 3.437, 12.746], [4.958, 7.616, 9.192], [10.026, 8.776, 5.027], [5.055, 3.831, 5.762], [2.51, 1.336, 18.324], [8.48, 1.627, 9.934], [8.08, 2.36, 7.468], [5.492, 6.174, 9.795], [9.485, 5.329, 11.254], [10.364, 8.037, 14.157], [10.437, 7.407, 7.226], [0.598, 5.376, 11.592], [5.292, 5.45, 5.694], [2.692, 6.386, 6.045], [2.665, 0.868, 9.198], [8.342, 5.941, 8.654], [5.579, 6.168, 11.426], [9.531, 5.574, 9.644], [0.071, 2.704, 6.387], [8.96, 0.892, 5.41], [1.968, 4.106, 9.478], [0.856, 9.169, 10.702], [1.698, 7.875, 11.22], [0.183, 9.567, 13.514], [9.948, 10.167, 5.878], [8.339, 5.241, 7.213], [8.464, 3.611, 5.195], [7.318, 1.675, 8.819], [8.512, 1.54, 12.565], [10.394, 9.639, 11.932], [4.83, 3.67, 11.601], [4.161, 2.634, 6.38], [5.199, 0.071, 7.528], [8.218, 5.172, 5.594], [0.951, 0.298, 5.875], [2.693, 2.35, 5.708], [10.4, 7.28, 5.595], [2.547, 5.174, 7.138], [3.906, 0.121, 8.507], [10.35, 8.652, 9.584], [8.208, 7.57, 8.495], [5.4, 6.366, 7.061], [3.919, 6.022, 5.011], [6.625, 0.3, 8.236], [1.715, 1.569, 8.037], [3.168, 5.682, 11.519], [4.995, 1.237, 6.402], [9.597, 8.398, 8.226], [3.162, 4.442, 8.466], [3.12, 7.67, 6.939], [1.366, 6.71, 5.194], [2.749, 10.152, 14.862], [6.971, 0.151, 14.932], [1.823, 9.732, 22.985], [1.824, 6.234, 22.989], [1.772, 5.939, 15.901], [6.956, 2.286, 16.943], [1.821, 2.731, 22.985], [7.043, 6.472, 16.989], [2.194, 0.734, 15.926], [1.612, 2.595, 16.962], [9.996, 5.149, 14.443], [5.156, 2.771, 19.114], [5.598, 6.243, 19.302], [7.717, 6.738, 15.208], [4.228, 4.484, 20.975], [0.145, 6.15, 19.356], [9.477, 4.489, 20.974], [2.973, 7.982, 22.56], [2.532, 4.106, 18.153], [8.114, 8.419, 17.43], [9.481, 7.982, 20.976], [3.182, 6.516, 18.628], [2.97, 0.982, 22.558], [6.748, 0.984, 21.172], [1.482, 9.946, 17.522], [0.387, 9.732, 21.456], [5.638, 6.233, 21.46], [4.562, 8.029, 18.799], [9.508, 7.906, 18.766], [9.474, 0.988, 20.973], [1.503, 4.484, 21.171], [9.514, 9.736, 22.924], [9.512, 2.736, 22.925], [0.043, 4.345, 17.34], [9.516, 6.234, 22.931], [8.391, 2.404, 15.528], [7.935, 0.571, 17.554], [1.572, 4.371, 14.298], [1.485, 5.897, 17.844], [6.752, 4.485, 21.169], [10.455, 9.782, 19.231], [1.801, 9.788, 13.59], [4.577, 5.17, 13.794], [4.224, 0.983, 20.975], [7.075, 6.233, 22.988], [4.265, 9.734, 22.933], [0.026, 2.782, 19.381], [4.344, 0.834, 18.822], [8.219, 0.984, 22.557], [5.546, 9.726, 19.409], [4.265, 6.231, 22.928], [8.224, 7.983, 22.559], [1.508, 7.983, 21.169], [2.97, 4.481, 22.559], [7.071, 2.736, 22.986], [6.755, 7.982, 21.171], [5.634, 2.735, 21.459], [7.074, 9.732, 22.986], [9.398, 1.151, 18.858], [8.251, 6.246, 18.671], [5.636, 9.732, 21.46], [5.682, 2.594, 15.176], [5.278, 4.963, 16.889], [0.385, 2.734, 21.456], [0.607, 7.93, 17.513], [8.222, 4.484, 22.559], [1.499, 0.983, 21.168], [4.375, 4.658, 18.747], [0.387, 6.234, 21.459], [8.003, 2.734, 18.758], [9.156, 4.396, 18.833], [4.23, 7.989, 20.978], [4.261, 2.733, 22.928], [4.673, 4.122, 15.279], [1.732, 3.196, 11.016], [6.798, 9.742, 16.771], [8.52, 1.045, 14.287], [5.492, 0.758, 17.192], [3.131, 9.442, 18.519], [0.168, 1.068, 17.345], [5.653, 8.139, 17.083], [8.991, 6.623, 13.932], [9.96, 0.023, 14.536], [4.248, 10.314, 14.451], [9.405, 3.961, 15.722], [1.899, 6.445, 13.505], [8.876, 3.859, 11.49], [2.382, 8.817, 15.823], [5.507, 1.042, 14.041], [0.497, 2.973, 15.259], [1.458, 7.459, 14.98], [7.934, 4.46, 16.904], [5.364, 1.233, 12.209]]}, "structure_after_r2SCAN": {"cell_angstrom": [10.5, 10.5, 28.0], "elements": "O Si O Si O O O Si Si Si Si O O O O O O O Si O O O O O O O O Si Si O O O Si Si Si Si O O O O O Si O Si Si O O Si O O O Si Si Si O O Si O O O O O O O O O O Si Si O O Si O O O O Hf O Hf O Hf O O O O O O O Hf O O O O Hf O Hf Hf Hf Hf Hf O O O O O O O O Hf Hf O O O O O O O O Hf Hf O O Hf O Hf O O Hf O Hf O Hf O O Hf O Hf O Hf Hf O Hf O O Ga Ga Ga Ga O O O O Ga O O Ga O O O Ga O Ga O O", "tags": "11100011011101111000110011011101001011001111000111100000000100000100000112211211111112122112122122112222121111211122211212222222211211212212112211111111111111111111", "positions_angstrom": [[8.779, 6.502, 12.047], [4.549, 5.188, 12.103], [6.029, 2.317, 9.633], [8.991, 2.382, 6.114], [5.299, 9.043, 7.014], [9.316, 6.219, 5.028], [1.829, 10.33, 10.056], [9.215, 2.27, 11.241], [4.609, 7.704, 7.596], [1.838, 6.473, 11.798], [5.005, 2.248, 10.91], [3.386, 1.891, 10.348], [9.418, 9.768, 7.376], [0.305, 2.121, 11.04], [6.943, 5.57, 9.366], [2.985, 3.566, 15.482], [4.375, 5.176, 9.203], [3.86, 3.095, 7.902], [1.38, 1.75, 6.473], [6.755, 5.609, 5.021], [2.25, 3.449, 12.678], [4.96, 7.623, 9.187], [10.026, 8.776, 5.027], [5.055, 3.831, 5.762], [2.535, 1.411, 18.166], [8.489, 1.623, 9.917], [8.08, 2.36, 7.468], [5.505, 6.18, 9.763], [9.517, 5.348, 11.201], [10.423, 8.102, 14.059], [10.437, 7.407, 7.226], [0.617, 5.411, 11.581], [5.292, 5.45, 5.694], [2.692, 6.386, 6.045], [2.68, 0.89, 9.181], [8.342, 5.941, 8.654], [5.584, 6.213, 11.394], [9.572, 5.576, 9.595], [0.071, 2.704, 6.387], [8.96, 0.892, 5.41], [1.958, 4.123, 9.464], [0.857, 9.216, 10.663], [1.711, 7.923, 11.147], [0.228, 9.637, 13.439], [9.948, 10.167, 5.878], [8.339, 5.241, 7.213], [8.464, 3.611, 5.195], [7.33, 1.676, 8.796], [8.549, 1.578, 12.531], [10.381, 9.702, 11.875], [4.857, 3.709, 11.555], [4.161, 2.634, 6.38], [5.199, 0.071, 7.528], [8.218, 5.172, 5.594], [0.951, 0.298, 5.875], [2.693, 2.35, 5.708], [10.4, 7.28, 5.595], [2.547, 5.174, 7.138], [3.906, 0.121, 8.507], [10.347, 8.671, 9.574], [8.208, 7.57, 8.495], [5.4, 6.366, 7.061], [3.919, 6.022, 5.011], [6.625, 0.3, 8.236], [1.715, 1.569, 8.037], [3.17, 5.714, 11.418], [4.995, 1.237, 6.402], [9.597, 8.398, 8.226], [3.162, 4.442, 8.466], [3.12, 7.67, 6.939], [1.366, 6.71, 5.194], [2.806, 10.238, 14.713], [7.036, 0.188, 14.816], [1.882, 9.839, 22.794], [1.883, 6.341, 22.799], [1.895, 6.01, 15.783], [6.974, 2.378, 16.841], [1.88, 2.838, 22.795], [7.078, 6.551, 16.838], [2.234, 0.818, 15.77], [1.627, 2.682, 16.829], [10.062, 5.252, 14.343], [5.224, 2.861, 18.902], [5.658, 6.345, 19.113], [7.762, 6.807, 15.071], [4.287, 4.591, 20.785], [0.197, 6.266, 19.189], [9.537, 4.597, 20.784], [3.033, 8.09, 22.37], [2.575, 4.19, 18.019], [8.151, 8.514, 17.26], [9.54, 8.089, 20.786], [3.235, 6.603, 18.483], [3.029, 1.089, 22.367], [6.808, 1.092, 20.982], [1.53, 10.042, 17.341], [0.447, 9.839, 21.265], [5.698, 6.341, 21.269], [4.606, 8.126, 18.607], [9.566, 8.009, 18.57], [9.534, 1.096, 20.782], [1.562, 4.591, 20.98], [9.573, 9.843, 22.733], [9.571, 2.843, 22.735], [0.078, 4.462, 17.175], [9.575, 6.341, 22.741], [8.442, 2.467, 15.459], [7.947, 0.654, 17.442], [1.642, 4.453, 14.176], [1.545, 5.968, 17.699], [6.812, 4.592, 20.979], [10.513, 9.875, 19.054], [1.843, 9.886, 13.452], [4.523, 5.235, 13.714], [4.283, 1.09, 20.785], [7.134, 6.34, 22.798], [4.324, 9.842, 22.743], [0.097, 2.883, 19.184], [4.376, 0.915, 18.637], [8.279, 1.091, 22.367], [5.593, 9.818, 19.23], [4.324, 6.338, 22.738], [8.283, 8.09, 22.369], [1.567, 8.09, 20.979], [3.03, 4.588, 22.369], [7.131, 2.843, 22.796], [6.814, 8.089, 20.981], [5.694, 2.842, 21.269], [7.133, 9.839, 22.796], [9.45, 1.244, 18.679], [8.315, 6.348, 18.493], [5.695, 9.84, 21.27], [5.751, 2.661, 15.048], [5.316, 5.042, 16.736], [0.444, 2.841, 21.266], [0.644, 8.008, 17.309], [8.281, 4.591, 22.368], [1.558, 1.09, 20.978], [4.416, 4.756, 18.572], [0.446, 6.342, 21.269], [8.06, 2.83, 18.628], [9.194, 4.496, 18.659], [4.289, 8.096, 20.788], [4.321, 2.84, 22.737], [4.704, 4.161, 15.154], [1.769, 3.178, 10.975], [6.844, 9.824, 16.595], [8.602, 1.096, 14.242], [5.518, 0.832, 17.02], [3.181, 9.536, 18.344], [0.193, 1.145, 17.163], [5.686, 8.222, 16.901], [9.05, 6.709, 13.813], [10.029, 0.065, 14.503], [4.309, 10.392, 14.328], [9.437, 4.037, 15.574], [1.962, 6.534, 13.41], [8.91, 3.88, 11.446], [2.445, 8.908, 15.677], [5.586, 1.094, 13.926], [0.532, 3.058, 15.117], [1.515, 7.527, 14.886], [7.96, 4.54, 16.769], [5.438, 1.273, 12.112]]}, "run_times": ["melt and quench of 2 cells with the learned potential PET-MAD, 64 runs (164 atoms): 2,658 to 6,344 s each on 4 vCPUs (AMD EPYC, Intel Xeon).", "r²SCAN relaxation, 128 runs (164 atoms): 89 to 1,094 s each on 16 vCPUs (AMD EPYC, Intel Xeon).", "HSE06 single point, 4 runs (164 atoms): 358 to 728 s each on 16 vCPUs (AMD EPYC, Intel Xeon)."]}